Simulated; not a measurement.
{"formula": "Pr3Sb5O12", "space_group": "I-43m", "property": "Mössbauer parameters", "of": {"nucleus": "121Sb"}, "method": {"name": "r²SCAN", "program": "our DFT code", "known_error": "In our tests its isomer shifts missed 16 measured ones by 0.5 mm/s on average, and its quadrupole couplings missed 83 measured ones of various elements, three of them Sb's, by 10% in the median."}, "notes": ["The parameters are for atoms at rest. Velocities are for the γ ray of 37.13 keV. The coupling is eQVzz, for the ground level's tabulated quadrupole moment Q of −543 mb (Stone, IAEA, INDC(NDS)-0833, 2021). A site's number counts its element's sites in the structure's order.", "The isomer shift is against InSb, from the density at the nucleus by a straight line that is fitted to the measured shifts of 16 sites. In our tests that line put InSb itself at +0.47 mm/s, and not at zero. How well it ranks similar crystals hasn't been tested. Any hyperfine field from the 4f moments of Pr is left out.", "Spin–orbit coupling is left out, which can move the gradients at and beside Sb. In our tests it moved some heavy elements' by next to nothing, and Bi's in Bi₂Se₃ by over half.", "The remaining notes are on the crystal's structure and ground state.", "Pr is calculated as trivalent, with its 4f electrons held in the core, so their moment and levels are left out. Its PAW file is pslibrary's, regenerated with an added f projector that was set by agreement with VASP.", "Pr's filled 4f level can really lie above the anions' bands, and narrow the gap greatly.", "The gap in r²SCAN is usually too narrow, unless a real 4f level lies inside it.", "The ground state's values with spin–orbit coupling are our DFT code's without it, plus the changes that VASP finds in r²SCAN, since our DFT code can't add it with our PAW files that hold 4f electrons in the core."], "values": {"sites": {"Sb1": {"isomer_shift_mm_per_s": -3.51, "quadrupole_coupling_mm_per_s": 13.97, "Vzz_1e21_V_per_m2": -31.9, "asymmetry": 0, "Vzz_axis": "along ⟨111⟩"}, "Sb2": {"isomer_shift_mm_per_s": -2.49, "quadrupole_coupling_mm_per_s": 17.17, "Vzz_1e21_V_per_m2": -39.2, "asymmetry": 0.64, "Vzz_axis": "along ⟨100⟩"}}, "mean_isomer_shift_mm_per_s": -2.9}, "structure": {"cell": {"a": 11.112}, "sites": [["Pr", "12d", 0.25, 0.5, 0], ["Sb", "8c", 0.2476, 0.2476, 0.2476], ["Sb", "12e", 0.2797, 0, 0], ["O", "24g", 0.0971, 0.0971, 0.3897], ["O", "24g", 0.138, 0.138, 0.6671]], "relaxed_in": "r²SCAN", "starting_structure": "a measured one from the Crystallography Open Database"}, "ground_state": {"method": "r²SCAN", "program": "our DFT code", "energy_above_hull_meV_per_atom": 0, "magnetic_order_without_4f_moments": "none"}, "notes_on_the_results": {"notes": ["By Löwdin's projections, Sb1's valence shell holds 1.67 s and 1.95 p electrons, of which the p orbital along the axis of Vzz holds 0.88 electrons, and the two across it 0.54 each on average; Sb2's valence shell holds 1.65 s and 1.99 p electrons, of which the p orbital along the axis of Vzz holds 0.91 electrons, and the two across it 0.54 each on average. These counts move charge from anions to cations, so they compare only between sites with like neighbours, and to about 0.03 electron. In our tests such counts followed large changes of a gradient, but not always those of about 10%. In a few test crystals an s electron was worth about −19 mm/s of shift, and a p electron +1."]}, "run_times": {"this_property": ["Our DFT code, r²SCAN single point with electric field gradients (40 atoms, 4×4×4 k-mesh): 47 s on 4 vCPUs (AMD EPYC).", "Our DFT code, r²SCAN single point (40 atoms, 4×4×4 k-mesh): 71 s on 4 vCPUs (AMD EPYC).", "Together these used 7.9 vCPU-minutes."]}}